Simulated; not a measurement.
{"formula": "RbBSe3", "space_group": "P2_1/c", "property": "point defect", "of": {"defect": "As on Se's site", "site": ["Se", "4e", 0.4427, 0.6805, 0.6767]}, "method": {"name": "HSE06 supercell at one k-point, with the atoms held where r²SCAN+rVV10 left them after a search in PBEsol, and corrected for its size", "program": "VASP 6.6.1, with our DFT code for the band gap and the permittivities, and pydefect 0.10.1 for the correction"}, "notes": ["Only the nearest neighbours are listed, so longer bonds may be left out.", "The remaining notes are on the crystal's structure and ground state.", "The gap in r²SCAN+rVV10 is typically 20 to 30% too narrow, by our tests."], "caution": "Some of these results are doubtful; see the notes after them.", "structure": {"cell": {"a": 7.211, "b": 12.312, "c": 6.169, "beta": 105.11}, "sites": [["Rb", "4e", 0.2437, 0.0764, 0.2948], ["B", "4e", 0.1982, 0.7294, 0.1789], ["Se", "4e", 0.0353, 0.6921, 0.8633], ["Se", "4e", 0.2969, 0.5872, 0.3384], ["Se", "4e", 0.4427, 0.6805, 0.6767]], "relaxed_in": "r²SCAN+rVV10", "starting_structure": "a measured one from the Crystallography Open Database"}, "values": {"host_band_gap_eV": 2.5, "stable_charges": [1, 0, -1], "transition_levels": [{"charges": "+1/0", "above_valence_band_eV": 0.63, "below_conduction_band_eV": 1.87}, {"charges": "0/-1", "above_valence_band_eV": 0.99, "below_conduction_band_eV": 1.51}]}, "ground_state": {"method": "r²SCAN+rVV10", "program": "our DFT code", "energy_above_hull_meV_per_atom": 0, "magnetic_order": "none"}, "notes_on_the_results": {"notes": ["Charges from +1 to −1 were calculated, in a supercell of 60 atoms whose images lie 10.6 Å apart. There, at one mean-value k-point, away from Γ, VASP relaxed eleven defect structures with PBEsol, and then, with r²SCAN+rVV10, the best at each charge that the defect held. A relaxation stops, often at its first step in the second functional, once it is predicted to gain under 4 meV more in the first or 8 meV in the second, and that gain is counted. One that runs out of steps may have up to 50 meV left. The size correction (after Kumagai and Oba) uses a static permittivity of 6.1 to 9.7 by axis. Of three sites it is on the one that is lowest at a charge of −1, by 0.29 and 0.96 eV in PBEsol. Its other charges were started only there, and on another site its levels may differ.", "VASP then ran HSE06 on three of the defect's structures and on the perfect cell, with the atoms held. Those are the states that were stable in r²SCAN or might become so, and the hybrid hasn't tested any other charge. The valence-band top is the perfect cell's highest level, moved by r²SCAN's step from its k-point to the true top, and the gap of 2.5 eV is HSE06's by our DFT code.", "As the Fermi level rises through the gap, the defect's charge goes from +1 to 0, then −1. (+1/0) lies 0.63 eV above the valence-band top and 1.87 eV below the conduction-band bottom. (0/−1) lies 0.99 eV above the valence-band top and 1.51 eV below the conduction-band bottom.", "Counting from the valence-band top, the study from r²SCAN+rVV10's energies, in the same gap, has (+1/0) at 0.51 eV; (0/−1) at 0.88 eV.", "At a charge of −1, it has 1 B at 2.10 Å and 2 Se at 2.40 to 2.55 Å, where Se had 1 B at 2.09 Å and 1 Se at 2.37 Å, and lies 0.3 Å off the site. At a charge of 0, with one unpaired electron and 63% of the atoms' spin on one As, it has 1 B at 2.08 Å and 1 Se at 2.38 Å, where Se had 1 B at 2.09 Å and 1 Se at 2.37 Å. At a charge of +1, it has 1 B at 2.07 Å and 1 Se at 2.37 Å, where Se had 1 B at 2.09 Å and 1 Se at 2.37 Å, and lies 0.6 Å off the site.", "HSE06 often makes so wide a gap too narrow, by a few tenths of an eV or, in the widest, by over 2 eV, so levels may lie further from one edge or both than is given, and one just inside the true gap may be missed."], "on_the_method": {"known_error": "Only two deep acceptors' levels were checked, which were 0.06 and 0.13 eV deeper than measured."}}, "run_times": {"this_property": ["Our DFT code, r²SCAN single point (20 atoms, 18 k-points): 28 s on 4 vCPUs (AMD EPYC).", "Our DFT code, r²SCAN single point (20 atoms, 90 k-points): 13 s on 16 vCPUs (AMD EPYC).", "Our DFT code, r²SCAN single point with band energies, 3 runs (20 atoms, 18 k-points): from 12 s (bands at 24 k-points) to 17 s (bands at 60 k-points) on 16 vCPUs (AMD EPYC), summing to 42 s.", "Our DFT code, r²SCAN single point with band energies (20 atoms, 18 k-points, bands at 12 k-points): 42 s on 4 vCPUs (AMD EPYC).", "Our DFT code, HSE06 single point with band energies (20 atoms, 18 k-points, bands at 4 k-points): 1.8 min on 32 vCPUs (AMD EPYC).", "Our DFT code, r²SCAN single point with band energies (20 atoms, 40 k-points, bands at 4 k-points): 18 s on 4 vCPUs (AMD EPYC).", "Our DFT code, r²SCAN DFPT Γ-point phonons, permittivity and Born charges with their ground state (20 atoms, 40 k-points, further k-points of its own for the field's response): 3.2 min on 16 vCPUs (Intel Xeon).", "pydefect, finite-size charge corrections, 12 runs: 2 to 3 s each on 4 vCPUs (AMD EPYC), summing to 27 s.", "Its runs, timed or not, include those on the perfect crystal, and the semilocal search for the defect's structures."]}}